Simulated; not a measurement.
{"title": "A matched pair for the selective deposition of Mo: Mo(PhEt)₂, with aniline as the inhibitor, on TiN(100) and on SiO₂", "precursor": "Mo(PhEt)₂ [bis(ethylbenzene)molybdenum]", "inhibitor": "aniline", "co-reactant": "H₂ [hydrogen]", "series": ["Selective deposition: each precursor, after aniline, on two surfaces. The first is bare TiN(100), and the second is amorphous SiO₂ with 4.1 OH per nm²", "Selective deposition: Mo(PhEt)₂ [bis(ethylbenzene)molybdenum], after each inhibitor, on two surfaces. The first is bare TiN(100), and the second is amorphous SiO₂ with 4.1 OH per nm²"], "method": "Plane-wave PAW DFT, on periodic slabs. Learned potentials quenched any glass and proposed the poses and paths, and r²SCAN+rVV10 refined the lowest, so it gives the structures, bond lengths and charges. The other functionals' energies are single points on those structures, with hybrids only where the slab has a gap. A lower pose or path may exist, and only a few sorts of first reaction were searched. On a layer those were up to three sorts at what is left of the surface, and one attack on the inhibitor.", "known_errors": "Such calculations failed our test of whether they predict a measured selectivity. A kinetic rule, which we fixed beforehand, turned their energies into a call of growth on one surface, on the other, or with no selectivity. It was right for 22 of 50 published cases (44%), where always saying “no selectivity” is right for 25. Of the 25 selective cases it got 6 and had 3 backwards, and it called 9 of the other 25 selective. Where all the functionals agreed it was right for 19 of 38. On 24 further cases it got 11, as does that same guess. This tests the slabs, the energies and that rule together, and says nothing of any one energy's accuracy. The simpler comparisons of rates that are given here weren't tested themselves, and neither they nor the methods' agreement should be read as a forecast of whether or where a film grows. Each surface is one small, ideal patch, which is taken to stay as it is. A rate is that of the most reactive site that was found, however scarce, so a face with few such sites can seem as reactive as one with many. Steps, grain boundaries, dirt, later reactions, the precursor's decomposition in the gas and the growth of nuclei are left out, so a ratio of first steps' rates isn't a film's selectivity. This method's transition states missed our check against measurements: r²SCAN+rVV10 put 18 of 19, mostly of small molecules on silicon and metals, lower against the gas than experiments do, and was off by 0.38 eV on average (76% of their mean size, or 3.7 decades in a rate at 250 °C), and rev-vdW-DF2 by 0.30 eV (59%). A second check judged r²SCAN+rVV10's mean errors by pass marks that we fixed beforehand. Its measurements are mostly of small molecules, and its desorptions mostly of weakly bound ones, near 200 K. The 55 free-energy barriers to desorption from metals were 22% off, mostly too high, which passes, but is no better than guessing one value for all (rev-vdW-DF2 was 30% off, mostly too low, and misses). Without Au and Ag r²SCAN+rVV10's error is 32%, which would miss. The 31 on bare oxides and graphite were 18% off, which passes (rev-vdW-DF2 was 29% off, and misses). The 20 prefactors of desorption were 1.5 decades off, mostly too high, which only just passes, but is no better than guessing one value for all. The 16 free-energy barriers to a first reaction on metals were 26% off, mostly too low, which misses (rev-vdW-DF2 was 26% off, mostly too low, and misses). The 14 free-energy barriers to a layer's decomposition on metals were 51% off, mostly too high, which misses, and is no better than guessing one value for all (rev-vdW-DF2 was 50% off, and misses). The worst was four times too high, in a perfect layer that left its fragments no free site, and 3 more layers gave no value. The 10 chances that a precursor reacts at a collision were 4.2 decades off, too high in 8, which misses, and is no better than guessing one value for all (rev-vdW-DF2 was 4.0 decades off, too high in 8, and misses). About half of those references are our estimates from the dose that saturates a face, whereas the calculation is for its best site. The 12 chances that H₂ or CH₄ reacts at a collision with a metal were 1.6 decades off, too high in 12, which passes (rev-vdW-DF2 was 1.0 decades off, too high in 10, and passes). The 43 full layers' densities were 27% off, which misses. On metals the outcome was right for 42 of 43 molecules that react on heating, and 18 of 27 that leave whole, which misses. Another 5 of its slowest cases hadn't ended. No rate was checked for a precursor of Mo, Ru or Hf, on a native oxide, or for any precursor on a layer. The SiO₂ slab isn't in its lowest form. The values here count from the slab as it was prepared, unless they say otherwise.", "definitions": "Energies are electronic ones, in eV, with no zero-point term. A binding energy, a top and a reaction energy count from the surface and the molecule apart, and are negative where they lie lower. A reaction's top is its highest saddle, or what stands in for one, and its products may lie higher still. Its barrier is that top above the whole molecule's bound state, as it's given. No barrier was searched between that state and the gas or a path's start, so the desorption barrier is taken as the binding's size. A reaction's values are those of the site where its path was followed, and its product may lie lower at another. A table of the fastest reaction's rates takes each method's own fastest at each temperature. But on a layer each reaction's way in from the gas was followed too, and gives the top where it's the harder step. A layer's loss counts from the intact layer, with any co-reactant apart. It's that of one of the better-held molecules, so a weaker one may go sooner, and the last ones later. A method that has no value for it is given r²SCAN+rVV10's in the fates. Those and the uptakes are a freshly dosed layer's, before any co-reactant. A star marks what is bound to the surface, and ·H a molecule or ligand that has taken up a hydrogen.", "rates": {"about": "Rates are by transition-state theory, from each named method's energies on r²SCAN+rVV10's structures, with a value for each temperature. The spread is the range of the methods' logarithms. rev-vdW-DF2 and optB88-vdW are close kin, so their agreement shows little. Gases are ideal, with their translation, rigid rotation, symmetry number and spin. Calculated vibrations are r²SCAN+rVV10's harmonic ones, of the whole molecule and of the surface's light atoms that it engages. A small imaginary one counts as real, and any under 50 cm⁻¹ is raised to that. Estimated vibrations come from a rule of ours, which turns a gas's rigid motions into soft vibrations and is fitted to calculated ones, so their prefactors are only typical ones. On 919 calculated states, most of them outside that fit, it misses the free energy's thermal part by 12% on average (about 13-fold in a rate at 280 °C), and by far more with bulky ligands, so it's shifted to match a like calculated state where there is one. For a bulky precursor that is bonded or reacting on an insulator's layer, that shift instead comes from fits of ours to how tightly its structure is held, made on about 4,000 calculated states. With each face left out in turn, they miss those states' thermal part by 5% on average (about threefold in a rate at 250 °C). They're less sure in the most crowded states, and at a top that is no saddle. On a conductor's layer the same fits are used, and are less sure, since they were made on insulators. They're corrected there by half of their mean miss on the clean face, for that precursor or else for others. Every site is taken to cover 0.2 nm², to match the calculated one, to ignore its neighbours and to trap each molecule that strikes it while it's empty. Desorption follows from that by detailed balance. “At once” marks a constant over kT/h, about 10¹³ s⁻¹, where this theory fails and no spread is given. A reaction's rate is how fast an unreacted site is converted for good, if that were its only reaction. A product can fall back until its by-product leaves, or until a further step uses it up, which is assumed to take a second. Only the time that a site spends unreacted is counted, so a rate can exceed that step's. A layer's group that leaves as a molecule counts as lost only once it's in the gas. An H atom that splits off an arriving molecule on a metal is assumed not to return. The rate includes the wait for a molecule, so it can't exceed the collisions, and methods that all reach that limit may still differ on the barrier. Tunnelling, other conformers and a weakly bound molecule's free gliding are left out, so the spread isn't the whole error. These are single steps on an ideal face, and not rates of growth.", "celsius": [150, 250, 350], "pressures_Pa": {"precursor": 10, "inhibitor": 100, "co-reactant": 100}}, "surfaces": {"TiN(100)": {"is": "bare TiN(100)", "work_function_eV": {"r²SCAN+rVV10": 2.79}}, "SiO₂": {"is": "amorphous SiO₂ with 4.1 OH per nm²", "note": "This is one patch of 1.5 nm² of one glass, whose sites differ from each other and from other patches'. It has strained small rings, and hollows about 5 Å deep.", "slab's_band_edges_from_the_vacuum_eV": {"r²SCAN+rVV10": {"highest_filled": -8.15, "lowest_empty": -1.93}, "HSE06-D3(BJ)": {"highest_filled": -9.09, "lowest_empty": -1.75}}}}, "precursor_on_the_clean_surfaces": {"SiO₂": {"cell": "1.45 nm², 101 atoms before the gas, 1×1 k-points and 540 eV", "whole_molecule": {"held_by": "no bond or hydrogen bond, going by distances", "shortest_distances_Å": {"its Mo to the face's H": 2.83}, "bader_charge_of_the_bound_molecule_e": 0.12, "binding_energy_eV": {"r²SCAN+rVV10": -1.25, "rev-vdW-DF2": -1.07, "optB88-vdW": -1.46, "HSE06-D3(BJ)": -1.32, "ωB97M-V": -1.36, "spread": "0.39 eV (31%)"}, "vibrations": "calculated", "desorption": {"log10_prefactor_per_second_at_250_C": 18.4, "log10_rate_constant_per_second": {"r²SCAN+rVV10": [5.3, 7.8, 9.5], "rev-vdW-DF2": [7.4, 9.5, 10.9], "optB88-vdW": [2.8, 5.8, 7.8], "HSE06-D3(BJ)": [7.1, 8.9], "ωB97M-V": [4.0, 6.8, 8.6]}}}, "fastest_reaction_by_r²SCAN+rVV10_at_250_C": {"equation": "O–H* + Mo(PhEt)₂ → O–Mo(PhEt)(PhEt·H)*", "doubts": ["Its top is the highest structure on the lowest way through all that DFT's search calculated, and may be no true saddle.", "Some of these results are doubtful; see the notes after them."], "sort": "addition of the face's O–H to its PhEt ligand and its Mo", "lengths_at_its_top_Å": {"O–H, parting": 2.18, "H–C, forming": 1.13, "Mo–O, forming": 3.33}, "bader_charge_of_the_gas's_atoms_at_its_end_e": 0.81, "vibrations": "calculated", "log10_prefactor_per_second_at_250_C": 12.7, "notes_on_the_results": {"doubts": ["An approximate top stands in for its transition state, so its rate is rough. By r²SCAN+rVV10 at 250 °C its product mostly falls back, so its rate rests on the assumed further step, and would be higher if that is quicker.", "Its reaction energy is that of a lower form of the product, to which no way was calculated."]}}, "other_reactions": [{"equation": "Mo(PhEt)₂ → Mo(PhEt)* + PhEt", "doubts": ["Some of these results are doubtful; see the notes after them."], "r²SCAN+rVV10": {"reaction_energy_with_the_by_product_in_the_gas_eV": 1.58}, "notes_on_the_results": {"doubts": ["Its top is a constrained structure, and no saddle."]}}]}}, "inhibitor_on_the_clean_surfaces": {"TiN(100)": {"cell": "1.16 nm², 104 atoms before the gas, 3×3 k-points and 510 eV", "whole_molecule": {"held_by": "1 bond between its N and the face's Ti", "shortest_distances_Å": {"its N to the face's Ti": 2.37}, "bader_charge_of_the_bound_molecule_e": -0.05, "binding_energy_eV": {"r²SCAN+rVV10": -1.35, "rev-vdW-DF2": -1.16, "optB88-vdW": -1.31, "spread": "0.19 eV (14%)"}, "vibrations": "calculated", "desorption": {"log10_prefactor_per_second_at_250_C": 17.6, "log10_rate_constant_per_second": {"r²SCAN+rVV10": [2.8, 5.7, 7.6], "rev-vdW-DF2": [5.0, 7.5, 9.1], "optB88-vdW": [3.2, 6.0, 7.9], "spread": [2.2, 1.8, 1.5]}}}, "fastest_reaction_by_r²SCAN+rVV10_at_250_C": {"equation": "aniline → NHPh* + H*, by N–H scission, with the H going to the face's N", "doubts": ["Some of these results are doubtful; see the notes after them."], "sort": "scission of its N–H bond at the face's N", "lengths_at_its_top_Å": {"N–H, parting": 1.37, "H–N, forming": 1.25}, "bader_charge_of_the_gas's_atoms_at_its_end_e": -0.31, "reaction_energy_eV": {"r²SCAN+rVV10": -0.71, "rev-vdW-DF2": -0.42, "optB88-vdW": -0.57, "spread": "0.29 eV (41%)"}, "vibrations": "calculated and estimated", "log10_prefactor_per_second_at_250_C": 12.7, "notes_on_the_results": {"doubts": ["By r²SCAN+rVV10 at 250 °C its H could return within a second, so its rate holds only if that H is carried off."]}}, "other_reactions": [{"equation": "aniline → C₆H₆N* + H*, by C–H scission, on the face's metal atoms", "doubts": ["Some of these results are doubtful; see the notes after them."], "r²SCAN+rVV10": {"reaction_energy_eV": -0.55}, "notes_on_the_results": {"doubts": ["Its reaction energy is that of a lower form of the product, to which no way was calculated."]}}, {"equation": "aniline → C₆H₆N* + H*, by C–H scission, with the H going to the face's N", "r²SCAN+rVV10": {"reaction_energy_eV": -0.03}, "notes_on_the_results": {"doubts": ["At 250 °C its product mostly falls back."]}}]}, "SiO₂": {"cell": "1.45 nm², 101 atoms before the gas, 1×1 k-points and 540 eV", "whole_molecule": {"held_by": "1 hydrogen bond between its N and the face's H", "shortest_distances_Å": {"its N to the face's H": 1.73}, "bader_charge_of_the_bound_molecule_e": 0.11, "binding_energy_eV": {"r²SCAN+rVV10": -1.13, "rev-vdW-DF2": -1.03, "optB88-vdW": -1.3, "HSE06-D3(BJ)": -1.16, "ωB97M-V": -1.17, "spread": "0.27 eV (24%)"}, "vibrations": "calculated", "desorption": {"log10_prefactor_per_second_at_250_C": 17.4, "log10_rate_constant_per_second": {"r²SCAN+rVV10": [7.5, 9.0], "rev-vdW-DF2": [6.3, 8.5, 9.9], "optB88-vdW": [5.8, 7.7], "HSE06-D3(BJ)": [7.2, 8.8], "ωB97M-V": [7.1, 8.7]}}}, "fastest_reaction_by_r²SCAN+rVV10_at_250_C": {"equation": "OH* + aniline → NHPh* + H₂O", "doubts": ["Some of these results are doubtful; see the notes after them."], "sort": "condensation of its N–H with the face's O–H group", "lengths_at_its_top_Å": {"N–H, parting": 1.34, "O–H, parting": 1.34, "Si–N, forming": 1.85, "H–O, forming": 1.18}, "desorption_barrier_of_the_by_product_eV": {"r²SCAN+rVV10": 0.5, "rev-vdW-DF2": 0.38, "optB88-vdW": 0.46, "HSE06-D3(BJ)": 0.39, "ωB97M-V": 0.47, "spread": "0.12 eV (24%)"}, "vibrations": "calculated", "log10_prefactor_per_second_at_250_C": 11.8, "notes_on_the_results": {"doubts": ["An approximate top stands in for its transition state, so its rate is rough.", "Its top is a saddle that a separate search of ours found, and wasn't converged again here."]}}, "other_reactions": [{"equation": "aniline → NHPh* + H*, by N–H scission, opening one of the face's Si–O bonds", "r²SCAN+rVV10": {"reaction_energy_eV": -0.46}, "notes_on_the_results": {"doubts": ["At 250 °C its product mostly falls back."]}}]}}, "inhibitor_layers": {"TiN(100)": {"form": "a layer of C₆H₆N from aniline, held by N–Ti bonds (aniline → C₆H₆N* + ½ H₂)", "doubts": ["Some of these results are doubtful; see the notes after them."], "molecules_in_the_cell": 8, "height_Å": 6.5, "bonds_to_the_face": {"N–Ti": {"for_each_molecule": 1.0, "mean_Å": 1.97}}, "share_of_the_face_hidden_from_above": 0.92, "widest_opening_from_above_Å": 0.9, "widest_opening_with_one_missing_Å": 2.0, "energy_of_adding_the_first_eV": {"r²SCAN+rVV10": -1.27, "rev-vdW-DF2": -0.99, "optB88-vdW": -1.19, "spread": "0.28 eV (22%)"}, "loss_by_H₂": {"equation": "C₆H₆N* + H₂ → aniline + H*", "note": "In r²SCAN+rVV10 its top is crossed far faster than this, and the rate is set by the escape of what leaves.", "reaction_energy_with_the_by_product_adsorbed_eV": {"r²SCAN+rVV10": -0.02, "rev-vdW-DF2": 0.06, "optB88-vdW": 0.09, "spread": "0.11 eV"}, "reaction_energy_with_the_by_product_in_the_gas_eV": {"r²SCAN+rVV10": 1.66, "rev-vdW-DF2": 1.6, "optB88-vdW": 1.86, "spread": "0.26 eV (16%)"}, "vibrations": "calculated", "log10_rate_per_molecule_per_second": {"r²SCAN+rVV10": [-11.3, -7.4, -4.8], "rev-vdW-DF2": [-10.7, -6.9], "optB88-vdW": [-13.8, -9.4, -6.5]}}, "notes_on_the_results": {"doubts": ["The program warned of the cell with 4 molecules (density in vacuum).", "The program warned of the cell with 5 molecules (density in vacuum).", "The program warned of the cell with 6 molecules (density in vacuum).", "The program warned of the cell with 7 molecules (density in vacuum).", "The program warned of the cell with 8 molecules (density in vacuum).", "The program warned of the cell with 9 molecules (density in vacuum).", "The program warned of the layer with a hole (density in vacuum)."]}}, "SiO₂": {"form": "a layer of C₆H₆N from aniline, held by N–Si bonds, in place of some of the face's OH (aniline + OH* → C₆H₆N* + H₂O)", "molecules_in_the_cell": 5, "molecules_per_nm2": 3.4, "bonds_to_the_face": {"N–Si": {"mean_Å": 1.7}}, "hydrogen_bonds": {"the face's O–H to its N": {"for_each_molecule": 0.2, "mean_Å": 1.78}, "its N–H to the face's O": {"for_each_molecule": 0.2, "mean_Å": 2.17}}, "share_of_the_face_hidden_from_above": 0.81, "widest_opening_from_above_Å": 3.2, "widest_opening_with_one_missing_Å": 4.3, "energy_of_adding_the_first_eV": {"r²SCAN+rVV10": 0.11, "rev-vdW-DF2": 0.12, "optB88-vdW": -0.07, "HSE06-D3(BJ)": -0.05, "ωB97M-V": 0.0, "spread": "0.19 eV (173%)"}, "notes_on_the_results": {"doubts": ["By r²SCAN+rVV10 this form wouldn't be taken up in 100 s at 100 Pa and then stay for a second, between 100 and 300 °C, so the layer may not form.", "At 200 °C, with the inhibitor at 100 Pa and what it gives off at 0.1 Pa, this layer's free energy is about 0.4 eV a cell above that of a layer of 1 molecule, by r²SCAN+rVV10 and a lone molecule's thermal terms. So it would fill only with more of the inhibitor, or less of that gas."]}}}, "precursor_on_a_full_layer": {"TiN(100)": {"cell": "1.78 nm², with 264 atoms in the slab and its layer, 2×2 k-points and a cutoff of 510 eV", "not_searched": ["The clean face's reaction Mo(PhEt)₂ → C₁₆H₁₉Mo* + H*, by C–H scission, with the H going to the face's N wasn't searched here."], "whole_molecule": {"held_by": "no bond or hydrogen bond, going by distances", "shortest_distances_Å": {"its H to an inhibitor's H": 2.08}, "height_of_its_Mo_above_the_undisturbed_layer's_highest_heavy_atom_Å": 4.0, "bader_charge_of_the_bound_molecule_e": 0.22, "binding_energy_eV": {"r²SCAN+rVV10": -0.69, "rev-vdW-DF2": -0.64, "optB88-vdW": -0.91, "spread": "0.27 eV (39%)"}, "vibrations": "estimated", "desorption": {"log10_prefactor_per_second_at_250_C": 18.4, "log10_rate_constant_per_second": {"r²SCAN+rVV10": [11.5, 12.9, "at once"], "rev-vdW-DF2": [12.2, "at once", "at once"], "optB88-vdW": [8.9, 10.8, 12.0], "spread": [3.3, null, null]}}}}, "SiO₂": "It wasn't calculated, since this layer isn't shown to stay at any of these temperatures, by any of the methods."}, "precursor_on_a_layer_with_one_molecule_missing": {"TiN(100)": {"cell": "1.78 nm², with 251 atoms in the slab and its layer, 2×2 k-points and a cutoff of 510 eV", "not_searched": ["The clean face's reaction Mo(PhEt)₂ → C₁₆H₁₉Mo* + H*, by C–H scission, with the H going to the face's N wasn't searched here."], "whole_molecule": {"held_by": "no bond or hydrogen bond, going by distances", "shortest_distances_Å": {"its H to an inhibitor's H": 2.19}, "height_of_its_Mo_above_the_undisturbed_layer's_highest_heavy_atom_Å": 2.2, "bader_charge_of_the_bound_molecule_e": 0.28, "binding_energy_eV": {"r²SCAN+rVV10": -0.82, "rev-vdW-DF2": -0.75, "optB88-vdW": -1.12, "spread": "0.37 eV (45%)"}, "vibrations": "estimated", "desorption": {"log10_prefactor_per_second_at_250_C": 18.4, "log10_rate_constant_per_second": {"r²SCAN+rVV10": [10.1, 11.7, 12.8], "rev-vdW-DF2": [10.8, 12.3, "at once"], "optB88-vdW": [6.4, 8.7, 10.3], "spread": [null]}}}, "fastest_reaction_by_r²SCAN+rVV10_at_250_C": {"equation": "[C₆H₆N]* + Mo(PhEt)₂ → [C₆H₆N]Mo(PhEt)* + PhEt, where the inhibitor's group is in square brackets", "sort": "an attack at a lone pair of the inhibitor's N", "reaction_energy_with_the_by_product_in_the_gas_eV": {"r²SCAN+rVV10": 1.21, "rev-vdW-DF2": 1.3, "optB88-vdW": 1.08, "spread": "0.22 eV (18%)"}, "desorption_barrier_of_the_by_product_eV": {"r²SCAN+rVV10": 0.63, "rev-vdW-DF2": 0.53, "optB88-vdW": 0.8, "spread": "0.27 eV (43%)"}, "vibrations": "estimated", "notes_on_the_results": {"doubts": ["Its energy rises all the way to its products, with no transition state."]}}, "other_reactions": [{"equation": "Mo(PhEt)₂ → C₁₆H₁₉Mo* + H*, by C–H scission, with the H going to an inhibitor's N", "r²SCAN+rVV10": {"reaction_energy_eV": 0.75}, "notes_on_the_results": {"doubts": ["At 250 °C its product mostly falls back."]}}]}, "SiO₂": "It wasn't calculated, since this layer isn't shown to stay at any of these temperatures, by any of the methods."}, "run_times": {"about": "Measured hours of all the calculations that this pair draws on, most of which other records share. A card is a GPU.", "programs": ["dft", "dft", "PET-MAD-S 1.6.0", "dft-python", "simple-dftd3 1.7"], "r²SCAN+rVV10": {"core_hours": 2128.63, "card_hours": 0.91}, "rev-vdW-DF2": {"core_hours": 203.1}, "optB88-vdW": {"core_hours": 204.15}, "HSE06-D3(BJ)": {"core_hours": 2.75, "card_hours": 0.17}, "ωB97M-V": {"core_hours": 7.06, "card_hours": 0.29}, "searches, and other runs": {"core_hours": 852.71, "card_hours": 0.29}}}